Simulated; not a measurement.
{"formula": "Tl3CeY2Se6", "space_group": "C2/m", "property": "a calculation that gave no result", "of": {"calculation": "an absorption spectrum", "settings": {"gap": "HSE06", "wavelength": 589, "thickness": 500}}, "method": {"name": "an absorption spectrum, for the crystal as relaxed in r²SCAN+rVV10", "program": "dft"}, "notes": ["The remaining notes are on the crystal's structure and ground state.", "r²SCAN leaves the 4f electron of trivalent Ce at the Fermi level, which can make an insulator a metal. A partly filled 4f shell has several states in r²SCAN, and a calculation can end in one that is up to 0.1 eV per atom above the lowest.", "The ground state leaves out spin–orbit coupling, which may narrow its gap.", "r²SCAN+rVV10 can choose the wrong magnetic order, or give one to a crystal that really has none."], "caution": "The crystal's structure or ground state is in some doubt; see the notes after the results.", "structure": {"cell": {"a": 7.287, "b": 12.615, "c": 8.042, "beta": 107.57}, "sites": [["Tl", "2a", 0, 0, 0], ["Tl", "4g", 0, 0.3355, 0], ["Ce", "2d", 0, 0.5, 0.5], ["Y", "4h", 0, 0.1668, 0.5], ["Se", "4i", 0.226, 0, 0.7067], ["Se", "8j", 0.2413, 0.3285, 0.7093]], "relaxed_in": "r²SCAN+rVV10", "starting_structure": "a calculated one from the Alexandria database"}, "ground_state": {"method": "r²SCAN+rVV10", "program": "dft", "energy_above_hull_meV_per_atom": 3, "magnetic_order": "ferromagnetic", "kind_of_order_is_decided_in_this_method": false}, "notes_on_the_results": {"notes": ["The electrons settled in another state when the spectrum was calculated.", "The remaining notes are on the crystal's structure and ground state.", "The magnetic order is undecided, since the states that were compared may fill their orbitals differently.", "Beside the open 4f shell of trivalent Ce, the gap in r²SCAN+rVV10 usually opens at the 4f levels, and one of this size was typically a third of HSE06's in our tests."]}, "run_times": {"this_calculation": ["r²SCAN+rVV10 single point with independent-particle optics (12 atoms, 5×5×5 k-mesh, 1 k-point for the optics, 42 empty bands, spin-polarised): 5.0 min on 16 vCPUs (Intel Xeon)."]}}